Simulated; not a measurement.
{"formula": "Cs2TeO4", "space_group": "Pnma", "property": "surface energy and band edges", "of": {"face": "(0 0 1)", "termination": "Cs, with 2 O at 0.69 Å beneath it as cut"}, "method": {"name": "r²SCAN on a slab, with HSE06 for the band edges that are marked so", "program": "dft", "known_error": "In our tests on ten faces, ionisation energies were on average 0.4 eV off in HSE06 and 0.8 in r²SCAN, and up to 1.1 and 1.7 too low (MgO), and seven faces' affinities 0.3 and 0.4 eV off on average, and up to 0.9 and 1.2; the surface energy is untested."}, "notes": ["The cut breaks 17.5 Cs–O (3.04 to 3.58 Å) bonds per nm², for the two new faces together.", "The slab is bare and stoichiometric. A learned potential (PET-OMat) chose its cut and starting positions, from which r²SCAN relaxed it, with its middle held. A reconstruction may have been missed.", "The values leave out spin–orbit coupling.", "The remaining notes are on the crystal's structure and ground state.", "The gap in r²SCAN is typically 20 to 30% too narrow, by our tests."], "caution": "The crystal's structure or ground state is in some doubt; see the notes after the results.", "values": {"surface_energy_J_per_m2": 0.2, "ionisation_energy_eV": 5.83, "electron_affinity_eV": 2.08, "ionisation_energy_hse06_eV": 6.67, "electron_affinity_hse06_eV": 1.75, "gap_at_face_eV": 3.75, "tensile_surface_stress_averaged_over_directions_N_per_m": 0.1, "outer_atoms_move_out_from_slab_middle_A": {"Cs": -0.13}}, "structure": {"cell": {"a": 8.554, "b": 6.673, "c": 11.719}, "sites": [["Cs", "4c", 0.0028, 0.25, 0.2121], ["Cs", "4c", 0.3317, 0.25, 0.9169], ["Te", "4c", 0.2799, 0.25, 0.5791], ["O", "4c", 0.1946, 0.25, 0.4361], ["O", "4c", 0.4924, 0.25, 0.5733], ["O", "8d", 0.2099, 0.0271, 0.6534]], "relaxed_in": "r²SCAN", "starting_structure": "a calculated one from the Materials Project", "slab": {"atoms": 56, "thickness_A": 23.4, "surface_cell": {"a": 6.67, "b": 8.55, "gamma": 90.0}}}, "ground_state": {"method": "r²SCAN", "program": "dft", "energy_above_hull_meV_per_atom": 0, "magnetic_order": "none"}, "notes_on_the_results": {"notes": ["Another cut of this face gives 0.32 J/m².", "The remaining notes are on the crystal's structure and ground state.", "Only estimates put some other structures of this formula higher, so one may still be lower. They rest partly on a stored DFT result in the DFT code's r²SCAN+rVV10, shifted by a fit to the scale of the DFT code's r²SCAN, and partly on a structure that a learned potential relaxed, and DFT didn't."]}, "run_times": {"this_property": ["The learned potential PET-OMat, first guess at the structure, which DFT may not use (28 atoms): 21 s on 4 vCPUs (AMD EPYC).", "The learned potential PET-OMat, screening and relaxations of candidate slabs, 3 runs (at most 128 atoms): from 80 s (1 face) to 18 min (13 faces) on 16 vCPUs, summing to 24 min.", "r²SCAN relaxation in a fixed cell (56 atoms, 4 k-points, cell with vacuum, 11 steps): 4.2 min on 4 vCPUs (Intel Xeon).", "r²SCAN relaxation in a fixed cell, 7 runs (cell with vacuum): from 17 s (28 atoms, 6 k-points, 7 steps) to 80 s (84 atoms, 4 k-points, 7 steps) on 16 vCPUs (AMD EPYC), summing to 4.8 min.", "r²SCAN single point, 9 runs: from 16 s (28 atoms, 4 k-points, cell with vacuum) to 49 s (56 atoms, 6 k-points, cell with vacuum) on 4 vCPUs, summing to 4.1 min.", "r²SCAN single point, 6 runs (cell with vacuum): from 18 s (56 atoms, 9 k-points) to 43 s (84 atoms, 6 k-points) on 16 vCPUs (AMD EPYC), summing to 2.7 min.", "r²SCAN single point with band energies, 4 runs (cell with vacuum): from 39 s (56 atoms, 9 k-points, bands at 16 k-points) to 88 s (84 atoms, 6 k-points, bands at 14 k-points) on 16 vCPUs (AMD EPYC), summing to 4.3 min.", "r²SCAN single point with band energies (28 atoms, 12 k-points, bands at 1 k-point): 19 s on 4 vCPUs (AMD EPYC).", "HSE06 single point (28 atoms, 12 k-points): 18 s on 32 vCPUs (AMD EPYC).", "HSE06 single point, 4 runs (cell with vacuum): from 30 s (28 atoms, 4 k-points) to 2.3 min (56 atoms, 4 k-points) on 16 vCPUs (AMD EPYC), summing to 4.4 min.", "Together these used 11 vCPU-hours.", "These runs were for 4 cuts of its faces together."]}}